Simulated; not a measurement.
{"formula": "Y3HfRh4", "space_group": "P4/mmm", "property": "electric field gradients and quadrupole couplings", "method": {"name": "r²SCAN", "program": "dft", "known_error": "In our tests on 74 crystals, 83 quadrupole couplings of various elements lay typically 10% from the measured ones, and within 25% four times in five, though small ones can be far off."}, "notes": ["The gradients are for atoms at rest. Vzz is the tensor's principal value of largest size. A coupling is the size of eQVzz/h, for the isotope's tabulated quadrupole moment Q (Stone, IAEA, INDC(NDS)-0833, 2021). A site's number counts its element's sites in the structure's order.", "Spin–orbit coupling is left out, which can move the gradients at and beside Hf. In our tests it moved some heavy elements' by next to nothing, and Bi's in Bi₂Se₃ by over half."], "caution": "Some of these results are doubtful; see the notes after them.", "values": {"sites": {"Y1": {"Vzz_1e21_V_per_m2": -3.27, "asymmetry": 0.0}, "Y2": {"Vzz_1e21_V_per_m2": -2.95, "asymmetry": 0.0}, "Hf": {"Vzz_1e21_V_per_m2": 4.3, "asymmetry": 0.0, "Vzz_axis": "along c", "isotope": "177Hf", "quadrupole_coupling_size_MHz": 351, "highest_NQR_line_MHz": 75.1}, "Rh1": {"Vzz_1e21_V_per_m2": 3.26, "asymmetry": 0.0}, "Rh2": {"Vzz_1e21_V_per_m2": -1.89, "asymmetry": 0.0}}}, "structure": {"cell": {"a": 3.339, "c": 13.823}, "sites": [["Y", "1a", 0, 0, 0], ["Y", "2g", 0, 0, 0.2532], ["Hf", "1b", 0, 0, 0.5], ["Rh", "2h", 0.5, 0.5, 0.1285], ["Rh", "2h", 0.5, 0.5, 0.3915]], "relaxed_in": "r²SCAN", "starting_structure": "a calculated one from the Alexandria database"}, "ground_state": {"method": "r²SCAN", "program": "dft", "energy_above_hull_meV_per_atom": 6, "magnetic_order": "none"}, "notes_on_the_results": {"notes": ["At Y1, Y2, Rh1 and Rh2, a coarser mesh of k-points may change the gradient by up to a quarter, or by 0.04 × 10²¹ V/m² where it is small."]}, "run_times": {"this_property": ["r²SCAN single point with electric field gradients (8 atoms, 2,592 k-points): 20 s on 16 vCPUs (AMD EPYC).", "r²SCAN single point with electric field gradients (8 atoms, 1,176 k-points): 26 s on 4 vCPUs (AMD EPYC).", "Together these used 7.1 vCPU-minutes."]}}